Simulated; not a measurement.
{"formula": "AgCuAl2Se4", "space_group": "I-42m", "property": "point defect", "of": {"defect": "Al vacancy"}, "method": {"name": "r²SCAN supercell at one k-point, searched from several starting structures in PBEsol, corrected for its size, and set against HSE06's band edges", "program": "VASP 6.6.1, with our DFT code for the band edges and the permittivity, and pydefect 0.10.1 for the correction", "known_error": "This sort of defect wasn't checked systematically, but donors' levels deeper than 0.1 eV were 0.4 eV from measured ones on average, and anion vacancies' 0.6 eV; formation energies were 0.5 eV off for Schottky and Frenkel pairs, nearly all in halides, and a like calculation of neutral oxygen vacancies was 0.8 eV off."}, "notes": ["Charges from +1 to −3 were calculated, in a supercell of 48 atoms whose images lie 10.6 Å apart. There, at one mean-value k-point, away from Γ, VASP relaxed 24 defect structures with PBEsol, and then, with r²SCAN, the best at each charge that the defect held. A relaxation stops, often at its first step in the second functional, once it is predicted to gain under 4 meV more in the first or 8 meV in the second, and that gain is counted. One that runs out of steps may have up to 50 meV left. The size correction (after Kumagai and Oba) uses a static permittivity of 8.3 to 8.9 by axis.", "The remaining notes are on the crystal's structure and ground state.", "r²SCAN puts Cu's and Ag's filled d levels too high, so such a compound's gap is typically 0.6 to 1.1 eV too narrow, and can close."], "caution": "Some of these results are doubtful; see the notes after them.", "values": {"host_band_gap_eV": 1.75, "stable_charges": [0, -1, -3], "further_charges_may_be_stable": true, "transition_levels": [{"charges": "0/-1", "above_valence_band_eV": null, "below_conduction_band_eV": null}, {"charges": "-1/-3", "above_valence_band_eV": null, "below_conduction_band_eV": null}], "formation_energy_with_fermi_level_at_valence_band_top_eV": {"0": null, "-1": null, "-3": 4.32}, "formation_energy_with_fermi_level_in_mid_gap_eV": null, "growth_for_these_energies": {"favours_the_defect": "most", "chemical_potentials_from_elements_at_0_K_eV": {"Al": -2.59}, "in_equilibrium_with": ["the phases into which the crystal would decompose, in its place", "elemental Se", "solid CuAlSe₂ from the Materials Project", "solid Cu₂AlSe₃ from OQMD"]}, "opposite_growth": {"chemical_potentials_from_elements_at_0_K_eV": {"Al": -1.19}, "in_equilibrium_with": ["the phases into which the crystal would decompose, in its place", "elemental Ag", "solid AgAlSe₂ from the Materials Project", "solid CuAlSe₂ from the Materials Project", "solid CuAl₅Se₈ (structure by analogy)"], "adds_to_formation_energy_eV": 1.4}, "unpaired_electrons": {"0": 3, "-1": 2, "-3": 0}}, "structure": {"cell": {"a": 5.595, "c": 11.775}, "sites": [["Ag", "2a", 0, 0, 0], ["Cu", "2b", 0, 0, 0.5], ["Al", "4d", 0, 0.5, 0.25], ["Se", "8i", 0.2346, 0.2346, 0.368]], "relaxed_in": "r²SCAN", "starting_structure": "a calculated one from the Alexandria database"}, "ground_state": {"method": "r²SCAN", "program": "our DFT code", "energy_above_hull_meV_per_atom": 34, "magnetic_order": "none"}, "notes_on_the_results": {"notes": ["Aligned by the mean electrostatic potential, HSE06's valence-band top lies 0.59 eV below r²SCAN's, and its conduction-band bottom 0.07 eV above r²SCAN's, whose gap is 1.09 eV with the supercell's settings. Unless it is said below, a deep level stays put while those edges move, so its depth changes by that edge's shift.", "At a charge of 0 and −1 the hole has a wide orbital made of the band's own states, so that hole's energy is counted from the valence-band top, and moves with it from r²SCAN to HSE06. It isn't clear whether one of its orbitals shifts with a band edge from r²SCAN to HSE06, which leaves its acceptor level (between 0.10 and 0.57 eV above the valence-band top) and its formation energy unsettled.", "At a charge of −3, its 4 nearest Se (at first 2.42 Å away) move about 0.05 Å inwards. At a charge of −1, with two unpaired electrons and 56% of the atoms' spin on four Cu and four Se, its 4 nearest Se (at first 2.42 Å away) move about 0.1 Å inwards. At a charge of 0, with three unpaired electrons, its 4 nearest Se (at first 2.42 Å away) move about 0.1 Å inwards.", "These energies put the crystal 34 meV per atom above its competing phases of other formulas, so it is taken as level with them, which narrows the chemical potentials' range or fixes them.", "At a charge of −3 the defect can capture a hole from the valence-band top, which frees 0.96 eV. Its luminescence isn't settled, since its level (−2/−3) turns on whether one of its orbitals moves with a band edge, which is in doubt, so these numbers are only for information. The atoms then move, by 1.0 amu^½ Å in mass-weighted distance, and give 0.07 eV to phonons, so the emission peaks at 0.89 eV. Of that relaxation, 0.05 eV is the correction for the cell's size, mostly for the ions' polarisation beyond it. The motion and its forces are only those within the cell. They relax too little within the cell for the phonons' energy to be told from noise, but by a classical estimate the band is 0.14 eV wide at half its height at 300 K. As it came, that energy is 26 meV, for a Huang–Rhys factor of 2.6, which is only for information. The two states' parabolas cross 2.9 eV up, which is the classical barrier to capture without light. Any error in HSE06's gap passes into these energies. This capture is at the level (−2/−3), 0.96 eV above the valence-band top and 0.78 eV below the conduction-band bottom. That isn't among the levels above, since the state at a charge of −2 misses being stable by 0.04 eV where it comes nearest. In that state, with one unpaired electron and 47% of the atoms' spin on four Cu and two Se, its 4 nearest Se (at first 2.42 Å away) move about 0.05 Å inwards.", "At a charge of +1 at least one starting structure didn't settle, or rearranged the whole cell, and is left out. At a charge of −1 or above, the vacancy's holes can bond the anions around it in many ways. So further starting structures brought those anions together, or moved one towards the empty site. The most promising new structures, if any, were also relaxed in r²SCAN, and count where it finds them clearly lower. A still lower one isn't ruled out.", "With the Fermi level at the conduction-band bottom, Cu on Al's site and a distant vacancy of Cu together cost 1.5 eV less, so there this vacancy may turn into such a pair.", "These numbers aren't settled, and are only for information. With the Fermi level at the valence-band top, the formation energy came out at 2.22 eV at a charge of 0, 2.31 eV at −1 and 3.36 eV at −2. Counted from the valence-band top, the runs put the level (0/−1) at 0.10 eV and the level (−1/−3) at 1.00 eV. In mid-gap the formation energy came out at 1.44 eV.", "With the Fermi level at the valence-band top, the formation energy is 3.09 eV at a charge of +1. By these runs that charge is never stable, and in a larger cell the defect may not keep it.", "With the Fermi level less than 0.30 eV below the conduction-band bottom its energy is below zero, so it would form until it had pushed the Fermi level back.", "The size correction reaches 2.5 eV, so the energy at a charge of −3 is less sure. Each charge's spin was chosen at a k-point that splits degenerate levels, and in PBEsol unless another came close there, so a higher one may be the true one."]}, "run_times": {"this_property": ["Our DFT code, r²SCAN single point (8 atoms, 75 k-points): 11 s on 4 vCPUs (Intel Xeon Platinum 8488C).", "Our DFT code, HSE06 single point (8 atoms, 75 k-points): 35 s on 16 vCPUs (Intel Xeon).", "Our DFT code, r²SCAN single point with band energies (8 atoms, 147 k-points, bands at 4 k-points): 12 s on 4 vCPUs (Intel Xeon).", "Our DFT code, r²SCAN DFPT Γ-point phonons, permittivity and Born charges with their ground state (8 atoms, 147 k-points, 8×8×8 k-mesh for the density and further k-points of its own for the field's response): 3.2 min on 4 vCPUs (Intel Xeon 6975P-C).", "pydefect, finite-size charge corrections, 27 runs: 2 to 3 s each on 4 vCPUs, summing to 64 s.", "Its runs, timed or not, include those on the perfect crystal, and any on an element, but not those behind its hull of competing phases."]}}